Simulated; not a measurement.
{"material": "amorphous SiO₂/largely crystalline HfO₂ with an oxide layer of 75% B and 25% Ce", "family": "dipole layers between amorphous silica and largely crystalline hafnia", "design": {"dopant": "B", "codopant": "Ce", "share": 25}, "added_cations_1e14_per_cm2": {"B": 5.44, "Ce": 1.81}, "method": "Learned potentials made this structure. NEP89 quenched the two films, and PET-MAD relaxed them, and then, with every mass set to 25 u, melted the middle of the stack at 5000 K, held it at 3200 K for 4.5 ps, cooled it to 1400 K in 9 ps and then to 100 K, and relaxed it. r²SCAN at 500 eV (PAW, Γ point, dipole correction) then relaxed it for up to 12 steps, towards 0.12 eV/Å. Atoms tagged 0 stayed where the potentials put them, and those tagged 2 moved as one body. The undoped stacks' and crystalline oxides' values were calculated beforehand in the DFT code, with the same PAW files. A threshold shift is the vacuum step of a blank, which is the same stack with a layer of HfO₂, less this stack's.", "check_against_measurements": "This method missed its check: for six elements, differences between mean shifts were 0.32 V off, where 0.25 was allowed and predicting no change gives 0.44. That supports a large change's direction, and not its size. The other quantities are unchecked. No measured shift was compared for B. No measured shift was compared for Ce.", "limits": "There is no silicon channel, gate metal or fixed charge, and the layer was put at the interface by hand. The potentials have no explicit long-range electrostatics. PET-MAD's energies favour large dipoles more than r²SCAN's do, so it probably exaggerates differences between layers. The slab's free faces can set its gap. The melt's height is fixed by an assumed volume for each oxide, which the added thickness mostly repeats.", "note": "This is one small glass. Its step scatters from glass to glass by 0.6 to 1.2 V, depending on the layer, so only the mean of many is a prediction. A state's shares are as the DFT code divides it among the atoms, and another division would give other shares.", "zero_of_the_shifts": "The blank only adds HfO₂ to HfO₂, which should shift nothing, yet its vacuum step lies 0.26 ± 0.05 V from that of the stack with no layer, for an unknown cause. So the zero of these shifts is unsure by about that much, and those from the blank were mostly more negative than the measured ones.", "threshold_shift_of_all_cells_V": {"mean": -0.508, "standard_error": 0.073, "cells": 122, "mean_from_the_stack_with_no_layer": -0.241}, "r2SCAN": {"vacuum_step_hafnia_less_silica_eV": -0.312, "slab_gap_eV": 1.037, "highest_filled_state_shares": {"Si": 0.0, "O": 0.95, "Hf": 0.05, "Ce": 0.0, "B": 0.0}, "lowest_empty_state_shares": {"Si": 0.0, "O": 0.04, "Hf": 0.0, "Ce": 0.95, "B": 0.0}, "threshold_shift_V": -1.663, "largest_force_left_eV_per_angstrom": 0.299, "dopants": {"B": {"effective_coordination_number": 3.08, "oxygen_bond_angstrom": 1.385, "share_of_its_oxygens_on_Si": 0.24, "share_of_its_oxygens_on_Hf": 0.76}, "Ce": {"effective_coordination_number": 5.62, "oxygen_bond_angstrom": 2.266, "share_of_its_oxygens_on_Si": 0.38, "share_of_its_oxygens_on_Hf": 0.62}}, "Si_O_Si_bridges": 40, "oxygens_on_one_Si": 16, "O_O_bonds": 0}, "structure_from_the_learned_potentials": {"cell_angstrom": [10.5, 10.5, 29.0], "elements": "Si Si O O O Si O Si Si O O Si O O Si O O O O O O Si O O Si Si Si Si O O O Si O O O O Si O Si O O O O O Si O O O Si O O Si O Si O O Si O O O Si O Si O O O O O Si O Si O O O O Hf O Hf O Hf O O Hf O Hf Hf O O Hf O O O Hf O Hf O Hf O O O Hf O Hf O Hf Hf O Hf O O O O O O O O O O O O Hf O O O O Hf Hf O O Hf O O O Hf Hf Hf O Hf O O Hf O O O Ce O O B O O O O Ce O B O B B O O O B O O B", "tags": "011011000100011110110110101111011001110111111100100100111010000011000100212111112222122221121212211111221112212111212121221212121222212221112211111111111111111111111", "positions_angstrom": [[5.265, 9.789, 6.304], [7.61, 5.71, 9.385], [9.683, 1.81, 13.508], [4.364, 3.748, 6.709], [8.631, 5.064, 10.479], [10.206, 1.59, 11.979], [2.082, 4.79, 7.359], [4.171, 7.804, 8.317], [0.012, 1.104, 7.031], [7.812, 3.233, 14.122], [4.382, 6.175, 8.037], [0.307, 8.926, 6.039], [2.952, 1.602, 7.514], [8.492, 1.378, 15.463], [8.724, 9.272, 11.118], [2.397, 2.001, 16.805], [2.006, 2.089, 14.247], [5.263, 8.869, 7.681], [10.08, 2.939, 11.13], [9.13, 8.729, 12.568], [6.665, 4.502, 8.83], [3.69, 7.193, 11.216], [1.784, 2.931, 9.25], [0.81, 10.486, 6.143], [9.167, 8.786, 14.226], [8.231, 9.89, 6.276], [1.468, 5.69, 12.575], [5.8, 6.232, 11.629], [2.364, 4.415, 12.988], [3.272, 9.864, 12.492], [0.596, 0.721, 8.529], [7.416, 0.907, 11.089], [9.122, 0.503, 11.25], [3.448, 6.298, 5.668], [4.139, 8.991, 5.378], [6.447, 5.398, 12.802], [2.676, 0.59, 11.666], [7.193, 9.793, 10.83], [2.056, 1.378, 8.847], [2.363, 7.018, 12.115], [9.298, 8.401, 9.893], [7.765, 9.304, 14.839], [6.741, 6.695, 10.362], [7.462, 1.957, 9.867], [10.106, 4.42, 10.44], [1.04, 0.746, 11.942], [1.498, 8.148, 5.248], [10.365, 4.466, 8.836], [3.828, 0.159, 19.87], [6.758, 9.815, 5.618], [2.825, 8.132, 7.459], [6.307, 3.126, 9.632], [8.307, 6.558, 8.129], [2.994, 7.885, 5.851], [3.749, 8.059, 9.859], [2.768, 0.521, 10.014], [3.024, 2.969, 13.344], [8.932, 0.849, 6.668], [9.155, 7.224, 14.812], [9.318, 9.075, 5.35], [3.603, 5.219, 6.929], [0.397, 2.699, 6.92], [4.455, 2.186, 7.315], [5.073, 0.924, 6.478], [5.775, 3.509, 11.066], [0.674, 5.326, 11.203], [5.297, 2.321, 8.714], [10.45, 8.149, 7.458], [1.056, 3.74, 8.029], [5.009, 7.642, 12.175], [9.045, 8.014, 8.287], [8.076, 9.159, 7.709], [2.08, 5.736, 23.692], [4.644, 1.59, 19.742], [9.075, 5.736, 23.689], [0.642, 8.652, 17.047], [2.708, 5.967, 17.289], [3.698, 5.658, 19.168], [3.043, 6.824, 15.047], [8.068, 8.93, 18.853], [9.068, 2.927, 23.748], [2.074, 0.486, 23.698], [0.326, 1.778, 23.326], [0.33, 0.524, 21.742], [6.916, 0.237, 16.217], [9.082, 9.615, 22.229], [9.08, 0.487, 23.7], [0.326, 3.25, 21.94], [3.827, 7.026, 23.324], [5.526, 1.68, 16.875], [3.773, 3.881, 18.118], [5.577, 8.176, 23.751], [7.442, 5.682, 19.487], [5.573, 0.485, 23.685], [1.743, 3.456, 18.084], [7.335, 0.519, 21.742], [2.078, 4.363, 22.221], [9.087, 4.718, 20.11], [9.8, 5.09, 15.592], [1.583, 2.221, 19.496], [6.178, 3.392, 13.003], [6.475, 7.692, 19.576], [9.073, 4.361, 22.222], [7.313, 5.772, 21.742], [0.116, 6.118, 19.63], [5.428, 2.818, 18.539], [6.667, 8.99, 17.231], [5.57, 4.366, 22.225], [2.08, 2.928, 23.749], [0.95, 7.709, 18.733], [2.077, 8.178, 23.75], [0.418, 0.072, 17.638], [9.42, 1.913, 19.275], [3.744, 10.314, 18.248], [7.332, 8.496, 21.939], [5.538, 4.744, 19.798], [5.572, 5.734, 23.703], [2.262, 10.119, 20.164], [3.815, 0.517, 21.737], [7.754, 0.595, 18.158], [5.578, 9.607, 22.221], [5.57, 2.926, 23.749], [7.257, 6.02, 17.515], [3.828, 8.492, 21.932], [9.309, 9.799, 20.099], [3.822, 1.776, 23.318], [7.355, 7.426, 16.105], [3.824, 3.24, 21.924], [0.134, 4.972, 17.901], [7.326, 7.025, 23.326], [0.33, 8.496, 21.929], [0.332, 5.773, 21.737], [7.32, 3.246, 21.93], [0.392, 0.625, 19.628], [0.33, 7.03, 23.32], [2.079, 9.614, 22.223], [3.832, 5.769, 21.74], [3.716, 0.552, 16.531], [2.352, 9.698, 15.866], [0.419, 6.092, 13.694], [7.323, 1.78, 23.32], [9.082, 8.176, 23.752], [1.968, 4.946, 19.87], [7.41, 2.953, 18.639], [4.094, 8.514, 14.264], [0.136, 3.116, 16.63], [5.723, 7.426, 15.052], [10.334, 6.267, 14.973], [4.366, 5.729, 10.96], [3.282, 2.064, 12.011], [0.879, 6.861, 15.95], [10.416, 9.543, 14.893], [0.63, 1.143, 15.563], [5.16, 9.554, 20.08], [5.228, 8.245, 19.55], [5.124, 10.252, 15.241], [10.251, 4.44, 16.672], [8.219, 1.83, 18.713], [9.143, 8.4, 17.239], [8.883, 7.168, 19.6], [4.489, 3.206, 13.992], [8.571, 2.173, 14.355], [6.814, 1.457, 12.429], [4.154, 7.57, 19.142], [2.291, 6.487, 16.111]]}, "structure_after_r2SCAN": {"cell_angstrom": [10.5, 10.5, 29.0], "elements": "Si Si O O O Si O Si Si O O Si O O Si O O O O O O Si O O Si Si Si Si O O O Si O O O O Si O Si O O O O O Si O O O Si O O Si O Si O O Si O O O Si O Si O O O O O Si O Si O O O O Hf O Hf O Hf O O Hf O Hf Hf O O Hf O O O Hf O Hf O Hf O O O Hf O Hf O Hf Hf O Hf O O O O O O O O O O O O Hf O O O O Hf Hf O O Hf O O O Hf Hf Hf O Hf O O Hf O O O Ce O O B O O O O Ce O B O B B O O O B O O B", "tags": "011011000100011110110110101111011001110111111100100100111010000011000100212111112222122221121212211111221112212111212121221212121222212221112211111111111111111111111", "positions_angstrom": [[5.265, 9.789, 6.304], [7.6, 5.718, 9.374], [9.817, 1.907, 13.436], [4.364, 3.748, 6.709], [8.622, 5.092, 10.476], [10.329, 1.677, 11.917], [2.082, 4.79, 7.359], [4.171, 7.804, 8.317], [0.012, 1.104, 7.031], [7.986, 3.414, 13.987], [4.382, 6.175, 8.037], [0.307, 8.926, 6.039], [2.952, 1.602, 7.514], [8.819, 1.781, 15.504], [8.882, 9.398, 11.067], [2.755, 2.454, 16.561], [2.081, 2.222, 14.049], [5.263, 8.869, 7.681], [10.162, 3.039, 11.116], [9.453, 8.979, 12.492], [6.665, 4.502, 8.83], [3.721, 7.284, 11.227], [1.791, 2.93, 9.245], [0.81, 10.486, 6.143], [9.502, 9.173, 14.134], [8.231, 9.89, 6.276], [1.518, 5.789, 12.512], [5.826, 6.319, 11.603], [2.493, 4.542, 12.825], [3.434, 9.993, 12.44], [0.596, 0.721, 8.529], [7.516, 0.983, 11.076], [9.236, 0.635, 11.139], [3.448, 6.298, 5.668], [4.139, 8.991, 5.378], [6.5, 5.478, 12.751], [2.779, 0.67, 11.601], [7.323, 9.86, 10.868], [2.056, 1.378, 8.847], [2.36, 7.14, 12.059], [9.356, 8.442, 9.867], [8.112, 9.732, 14.72], [6.744, 6.74, 10.31], [7.488, 2.0, 9.829], [10.119, 4.506, 10.433], [1.142, 0.811, 11.85], [1.498, 8.148, 5.248], [10.365, 4.466, 8.836], [4.207, 0.605, 19.71], [6.758, 9.815, 5.618], [2.825, 8.132, 7.459], [6.306, 3.135, 9.622], [8.307, 6.558, 8.129], [2.994, 7.885, 5.851], [3.768, 8.108, 9.845], [2.834, 0.52, 9.96], [3.128, 3.094, 13.179], [8.932, 0.849, 6.668], [9.458, 7.613, 14.669], [9.318, 9.075, 5.35], [3.603, 5.219, 6.929], [0.397, 2.699, 6.92], [4.455, 2.186, 7.315], [5.073, 0.924, 6.478], [5.787, 3.532, 11.058], [0.66, 5.458, 11.172], [5.297, 2.321, 8.714], [10.45, 8.149, 7.458], [1.056, 3.74, 8.029], [5.062, 7.732, 12.144], [9.045, 8.014, 8.287], [8.076, 9.159, 7.709], [2.47, 6.224, 23.56], [5.046, 2.014, 19.592], [9.466, 6.224, 23.557], [1.038, 9.0, 16.89], [2.84, 6.054, 17.101], [4.16, 6.035, 19.259], [3.344, 7.076, 14.98], [8.46, 9.354, 18.764], [9.459, 3.414, 23.616], [2.465, 0.973, 23.566], [0.717, 2.265, 23.194], [0.721, 1.012, 21.61], [7.217, 0.555, 16.131], [9.473, 10.102, 22.097], [9.471, 0.975, 23.568], [0.716, 3.738, 21.808], [4.218, 7.513, 23.192], [5.828, 2.049, 16.723], [4.245, 4.364, 18.064], [5.968, 8.663, 23.619], [7.822, 6.128, 19.424], [5.964, 0.973, 23.553], [2.207, 3.999, 17.783], [7.726, 1.006, 21.61], [2.469, 4.851, 22.089], [9.459, 5.154, 20.008], [9.778, 5.638, 15.758], [1.97, 2.73, 19.206], [6.28, 3.487, 12.962], [6.847, 8.128, 19.5], [9.464, 4.849, 22.09], [7.704, 6.26, 21.61], [0.505, 6.521, 19.523], [5.834, 3.2, 18.363], [7.025, 9.33, 17.14], [5.961, 4.853, 22.093], [2.47, 3.415, 23.617], [1.367, 8.055, 18.543], [2.468, 8.666, 23.618], [0.865, 0.43, 17.518], [9.841, 2.339, 18.915], [4.085, 10.783, 18.089], [7.723, 8.984, 21.807], [5.955, 5.138, 19.806], [5.963, 6.221, 23.571], [2.644, 10.591, 20.023], [4.206, 1.004, 21.605], [8.061, 0.992, 18.041], [5.969, 10.095, 22.089], [5.961, 3.414, 23.617], [7.513, 6.41, 17.466], [4.219, 8.98, 21.8], [9.713, 10.283, 19.947], [4.213, 2.264, 23.186], [7.738, 7.74, 16.045], [4.215, 3.728, 21.792], [0.4, 5.286, 17.878], [7.717, 7.513, 23.194], [0.721, 8.984, 21.797], [0.723, 6.261, 21.605], [7.711, 3.734, 21.798], [0.809, 1.143, 19.492], [0.721, 7.517, 23.188], [2.47, 10.101, 22.091], [4.222, 6.257, 21.608], [4.021, 0.942, 16.344], [2.778, 9.922, 15.774], [0.543, 6.064, 13.724], [7.714, 2.267, 23.188], [9.473, 8.663, 23.62], [2.361, 5.402, 19.793], [7.798, 3.377, 18.446], [4.412, 8.794, 14.257], [0.568, 3.696, 16.294], [6.129, 7.758, 14.945], [10.504, 6.576, 14.929], [4.385, 5.81, 10.97], [3.372, 2.168, 11.86], [1.132, 7.181, 15.779], [10.769, 9.916, 14.783], [0.8, 1.567, 15.58], [5.503, 9.977, 19.917], [5.593, 8.66, 19.407], [5.451, 10.59, 15.121], [10.475, 4.885, 16.639], [8.584, 2.243, 18.49], [9.51, 8.811, 17.115], [9.282, 7.599, 19.464], [4.565, 3.265, 13.91], [8.794, 2.412, 14.29], [6.949, 1.555, 12.42], [4.545, 7.942, 18.967], [2.51, 6.701, 15.963]]}, "run_times": ["melt and quench of 2 cells with the learned potential PET-MAD, 64 runs (165 atoms): 2,127 to 4,550 s each on 4 vCPUs (AMD EPYC, Intel Xeon).", "r²SCAN relaxation, 126 runs (165 atoms): 375 to 9,217 s each on 16 vCPUs (AMD EPYC, Intel Xeon).", "HSE06 single point, 3 runs (165 atoms): 893 to 955 s each on 16 vCPUs (Intel Xeon).", "r²SCAN relaxation, with no result as it passed its time limit: 21,604 s on 16 vCPUs (Intel Xeon)."]}